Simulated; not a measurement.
{"formula": "CoIr5Ga4", "space_group": "P4/mmm", "property": "Bader charges", "method": {"name": "r²SCAN, with Bader's analysis of the density", "program": "our DFT code", "known_error": "In our tests on over 100 crystals, our DFT code's and VASP's mean charges of an element differed by 0.01 e in the median, and by about 0.3 e at most, in perchlorates, where our DFT code's match a calculation with all the electrons."}, "notes": ["Sites are numbered by element in the order of the structure's list, and are given only where an element's atoms differ by 0.05 e or more.", "A Bader charge is not an oxidation state: in a salt it's usually smaller, and in an alloy it also counts how the atoms share the space.", "Our own script averages the atoms' charges, and gives any maximum of the density on a bond between two like atoms of a non-metal or metalloid to those atoms.", "Electrons between the atoms, as in an electride, count as an atom's unless the density has a maximum there.", "The values leave out spin–orbit coupling.", "The remaining notes are on the crystal's structure and ground state.", "r²SCAN puts the magnetic metals Cr, Fe and Co too low in energy beside many of their compounds, so one that has been made can seem unstable, most of all where that element is among its competing phases.", "r²SCAN can give a metal moments that are too large, or that the real one lacks, and can choose the wrong order."], "caution": "The crystal's structure or ground state is in some doubt; see the notes after the results.", "values": {"mean_charges_e": {"Co": 0.59, "Ir": -0.83, "Ga": 0.89}, "charges_of_unlike_sites_e": {"Ir1": -0.88, "Ir2": -0.77, "Ir3": -0.87}, "mean_basin_volumes_Å3": {"Co": 9.6, "Ir": 17.7, "Ga": 9.6}}, "structure": {"cell": {"a": 3.018, "c": 15.014}, "sites": [["Co", "1a", 0, 0, 0], ["Ir", "1d", 0.5, 0.5, 0.5], ["Ir", "2h", 0.5, 0.5, 0.0996], ["Ir", "2h", 0.5, 0.5, 0.2997], ["Ga", "2g", 0, 0, 0.1943], ["Ga", "2g", 0, 0, 0.3984]], "relaxed_in": "r²SCAN", "starting_structure": "a calculated one from the Alexandria database"}, "ground_state": {"method": "r²SCAN", "program": "our DFT code", "energy_above_hull_meV_per_atom": 26, "magnetic_order": "ferromagnetic", "kind_of_order_is_decided_in_this_method": false}, "notes_on_the_results": {"notes": ["The remaining notes are on the crystal's structure and ground state.", "The magnetic order is undecided, since the states that were compared may fill their orbitals differently."]}, "run_times": {"this_property": ["Our DFT code, r²SCAN single point with Bader charges (10 atoms, 676 k-points, spin-polarised): 30 s on 16 vCPUs (Intel Xeon)."]}}